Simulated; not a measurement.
{"formula": "ScCo3Al2", "space_group": "P-3m1", "property": "magnetic moments under pressure", "method": {"name": "r²SCAN, from cells of slightly less and more volume with the shape and atoms relaxed, at 0 K", "program": "dft", "known_error": "In our tests of r²SCAN on three strongly magnetic metals, the net moment's fall with pressure was within 12% of the measured one in two of them, but three times too small in YFe₂, and in 29 crystals whose d ln m/d ln V was 1 or more, another meta-GGA found no magnetic order in half, and typically differed by a factor of two in the rest."}, "notes": ["The remaining notes are on the crystal's structure and ground state.", "r²SCAN puts the magnetic metals Cr, Fe and Co too low in energy beside many of their compounds, so one that has been made can seem unstable, most of all where that element is among its competing phases."], "caution": "Some of these results are doubtful; see the notes after them.", "structure": {"cell": {"a": 4.137, "c": 10.18}, "sites": [["Sc", "2d", "1/3", "2/3", 0.1695], ["Co", "2c", 0, 0, 0.2613], ["Co", "2d", "1/3", "2/3", 0.4231], ["Co", "2d", "1/3", "2/3", 0.9145], ["Al", "1a", 0, 0, 0], ["Al", "1b", 0, 0, 0.5], ["Al", "2d", "1/3", "2/3", 0.6616]], "relaxed_in": "r²SCAN", "starting_structure": "a calculated one from the Alexandria database"}, "values": {"log_moment_slope_with_log_volume": 9.45, "hydrostatic_bulk_modulus_GPa": 124}, "ground_state": {"method": "r²SCAN", "program": "dft", "energy_above_hull_meV_per_atom": 21, "magnetic_order": "antiferromagnetic"}, "notes_on_the_results": {"notes": ["With 2% less and more volume (steps of 0.02 in ln V), and the shape and atoms relaxed, in the same magnetic order, the pressure changes by +2.56 and −2.38 GPa, which is a bulk modulus of 124 GPa. Each 1% of volume changes a by 0.33% and c by 0.34%.", "The integral of the spin density's size, which is 0.41 μB per atom, changes by −20.73% when squeezed and by +17.07% when stretched, so d ln m/d ln V is 9.45.", "Its elastic constants give a hydrostatic bulk modulus of 134 GPa instead, so the modulus and any slopes are rough.", "The remaining notes are on the crystal's structure and ground state.", "Only some starts reach its moments, and DFT often gives such a metal moments that the real one lacks, so this one's may not be real.", "In its magnetic order, a distortion strains the crystal by up to 1.0%, which is averaged out in the structure that is given."]}, "run_times": {"this_property": ["r²SCAN relaxation in a fixed cell, 7 runs (24 atoms, 288 k-points, spin-polarised): from 84 s to 3.0 min (both of those: 3 steps) on 16 vCPUs (Intel Xeon), summing to 15 min."]}}